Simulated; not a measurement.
{"formula": "Cu2MnAl", "space_group": "Fm-3m", "property": "relaxed structure and ground state", "method": {"name": "r²SCAN+D4", "program": "dft", "in_general": "The crystal is relaxed with density functional theory in a plane-wave PAW code, using r²SCAN+D4, with spin. That is r²SCAN, a meta-GGA functional, with the D4 correction for dispersion forces. DFT starts from a learned potential's guess (PET-MAD or PET-OMat) where that lies near the starting structure, and from the starting structure too where the guess goes far. A few collinear magnetic orders are tried wherever a moment survives, and the relaxation keeps the starting symmetry unless such an order lowers it. All this is at 0 K, for perfectly ordered crystals, without zero-point energy, spin–orbit coupling or a Hubbard U. D4 adds an attraction between pairs of atoms, whose strength goes by their elements, their numbers of neighbours and their estimated charges, and a term for triples. For many elements the pairs' strength can change abruptly with the number of neighbours, which put steps of up to 40 meV per atom in the energies of their measured crystals as we scaled the cells. Such steps turned up with Be, Na, Mg, K, Ca, Cr, Mn, Fe, Co, Ni, Rb, Sr, Tc, Ru, Pd, In, Sn, Cs, Ba, Eu, Re, Os, Tl and Pb, though seldom with some of them. Smaller ones, of up to about 7 meV per atom, also turned up with some of the other elements, most often Mo and W.", "caveats": ["In our tests, without D4, r²SCAN made most magnetic metals' net moments too large, a few by over half. A weak moment can be several times too large, and even a large one may not be real."]}, "notes": ["In our tests, without D4, r²SCAN made most magnetic metals' net moments too large, a few by over half. A weak moment can be several times too large, and even a large one may not be real.", "The dispersion term of r²SCAN+D4 can change abruptly with an atom's number of neighbours. As we scaled measured crystals' cells, this put steps of up to 36 meV per atom in the energies of some with Mn. We didn't check this crystal or its elements' references for such a step. One could make its cell and energy wrong."], "values": {"volume_Å3_per_atom": 12.72, "density_g_per_cm3": 6.82, "formation_energy_eV_per_atom": -0.225, "band_gap_eV": 0.0, "magnetic_order": "ferromagnetic", "net_spin_moment_μB_per_formula_unit": 3.76, "largest_atomic_spin_moment_μB": 3.7}, "structure": {"cell": {"a": 5.883}, "sites": [["Cu", "8c", 0.25, 0.25, 0.25], ["Mn", "4a", 0, 0, 0], ["Al", "4b", 0.5, 0.5, 0.5]], "relaxed_in": "r²SCAN+D4", "starting_structure": "a measured one from the Crystallography Open Database", "before_relaxation": {"space_group": "Fm-3m", "cell": {"a": 5.95}, "sites": [["Cu", "8c", 0.25, 0.25, 0.25], ["Mn", "4a", 0, 0, 0], ["Al", "4b", 0.5, 0.5, 0.5]]}}, "measured": ["Measured at an unlisted temperature: a = 5.950 Å (Wyckoff, The Structure of Crystals, second edition, 1931; COD 5910083). Cells that old were often given in kX units, and so may be 0.2% too short. The relaxed volume is 3.3% smaller."], "notes_on_the_results": {"notes": ["Relaxed Cu₂MnAl: space group Fm-3m, 4 atoms in the primitive cell, 12.72 Å³ per atom, 6.82 g/cm³", "Neighbours: Cu has 4 Mn at 2.55 Å, 4 Al at 2.55 Å and 6 Cu at 2.94 Å. Mn has 8 Cu at 2.55 Å and 6 Al at 2.94 Å. Al has 8 Cu at 2.55 Å and 6 Mn at 2.94 Å.", "Formation energy: −0.225 eV per atom, from fcc Cu (space group Fm-3m), antiferromagnetic δ-Mn (space group Im-3m, not its usual form) and fcc Al (space group Fm-3m).", "Magnetism: ferromagnetic, with a net moment of 3.76 μB per formula unit (μ₀M = 0.862 T). The moments within atomic spheres, whose radii are about 0.4 of each atom's shortest bond and so grow with it, are Cu 0.04, Mn 3.70, Al −0.07 μB.", "This is the lowest state found from five collinear starts. On the structure relaxed from parallel spins, rougher runs with fewer k-points give the states these energies in meV per Mn, by the share of Mn–Mn pairs that are opposed: parallel, 0; 1/3 at 4.16 Å and 1/3 at 5.88 Å, +64; 2/3 at 4.16 Å and none at 5.88 Å, +110; half at 4.16 Å and all at 5.88 Å, +179. With each relaxed and with the full k-points, the best other state of short period lies 100 meV per Mn higher. An order that turns over less often, as with two layers up and two down, or unevenly, as with one spin in four, lies closer to parallel spins, at +52 meV per Mn with the full k-points, but isn't counted as the best other state. The list leaves out further states, from +195 up.", "Band gap (r²SCAN+D4): none, so it is a metal. The density of states at the Fermi level, averaged over about 0.1 eV, is 0.30 per eV per atom. Its spin polarisation is 7%, in favour of the minority spin."]}, "run_times": {"this_calculation": ["r²SCAN+D4 single point, 8 runs (spin-polarised): from 3 s (4 atoms, 6×6×6 k-mesh) to 21 s (8 atoms, 768 k-points) on 4 vCPUs (AMD EPYC), summing to 75 s.", "r²SCAN+D4 single point (16 atoms, 432 k-points, spin-polarised): 17 s on 16 vCPUs (AMD EPYC).", "r²SCAN+D4 relaxation (4 atoms, 9×9×9 k-mesh, spin-polarised, 5 steps): 5 s on 4 vCPUs (AMD EPYC).", "r²SCAN+D4 relaxation, 5 runs (spin-polarised): from 8 s (8 atoms, 392 k-points, 5 steps) to 23 s (16 atoms, 432 k-points, 5 steps) on 16 vCPUs, summing to 72 s.", "r²SCAN+D4 single point with band energies (4 atoms, 16×16×16 k-mesh, bands at 145 k-points, spin-polarised): 8 s on 4 vCPUs (AMD EPYC).", "Together these used 30 vCPU-minutes."]}}